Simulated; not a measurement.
{"formula": "Zr5Al2Sn", "space_group": "I4/mcm", "property": "Mössbauer parameters", "of": {"nucleus": "119Sn"}, "method": {"name": "r²SCAN", "program": "dft", "known_error": "In our tests its isomer shifts missed 27 measured ones by 0.12 mm/s on average, and its splittings were typically a quarter off, and too large for tin(II)."}, "notes": ["The parameters are for atoms at rest. Velocities are for the γ ray of 23.87 keV. The splitting has the sign of eQVzz, for the excited level's tabulated quadrupole moment Q of −132 mb (Stone, IAEA, INDC(NDS)-0833, 2021).", "The hyperfine field rests on the calculated magnetic order, leaves out its orbital and dipolar parts, and isn't given as a value. At Sb in Pd₂MnSb it was 15% too large (Phys. Rev. C 13, OSTI 7362589).", "The isomer shift is against CaSnO₃ or SnO₂, from the density at the nucleus by a straight line that is fitted to the measured shifts of 27 sites. How well it ranks similar crystals hasn't been tested.", "Spin–orbit coupling is left out, which can move the gradients at and beside Sn. In our tests it moved some heavy elements' by next to nothing, and Bi's in Bi₂Se₃ by over half.", "The gradients are those of the magnetic state, whose order, uneven filling of the orbitals or slight distortion can give a site a gradient or an asymmetry that the structure's symmetry forbids.", "The remaining notes are on the crystal's structure and ground state.", "r²SCAN can give a metal moments that are too large, or that the real one lacks, and can choose the wrong order."], "caution": "The crystal's structure or ground state is in some doubt; see the notes after the results.", "structure": {"cell": {"a": 7.416, "c": 12.484}, "sites": [["Zr", "4c", 0, 0, 0], ["Zr", "16l", 0.1606, 0.6606, 0.1512], ["Al", "8h", 0.3678, 0.8678, 0], ["Sn", "4a", 0, 0, 0.25]], "relaxed_in": "r²SCAN", "starting_structure": "a calculated one from the Alexandria database"}, "values": {"sites": {"Sn": {"isomer_shift_mm_per_s": 1.62, "quadrupole_splitting_mm_per_s": -0.07, "Vzz_1e21_V_per_m2": 0.84, "asymmetry": 0.19, "Vzz_axis": "at right angles to c", "contact_hyperfine_field_T": null}}}, "ground_state": {"method": "r²SCAN", "program": "dft", "energy_above_hull_meV_per_atom": 50, "magnetic_order": "ferromagnetic", "kind_of_order_is_decided_in_this_method": false}, "notes_on_the_results": {"notes": ["At Sn the calculation gives a contact hyperfine field of −9.1 T, counted as positive along the crystal's net spin moment.", "By Löwdin's projections, Sn's valence shell holds 1.31 s and 3.23 p electrons, of which the p orbital along the axis of Vzz holds 1.06 electrons, and the two across it 1.08 each on average. These counts move charge from anions to cations, so they compare only between sites with like neighbours, and to about 0.03 electron. In our tests an imbalance of under 0.2 electron followed the gradient poorly. In a few test crystals an s electron was worth about +3.6 mm/s of shift, and a p electron −0.4.", "The remaining notes are on the crystal's structure and ground state.", "The magnetic order is undecided, since the lowest states are too close to rank with confidence.", "In its magnetic order, a distortion strains the crystal by up to 0.3% and shifts atoms by up to 0.09 Å, which is averaged out in the structure that is given."]}, "run_times": {"this_property": ["r²SCAN single point with electric field gradients, 2 runs (16 atoms, spin-polarised): 76 s (245 k-points) and 2.1 min (576 k-points) on 16 vCPUs (AMD EPYC).", "r²SCAN single point (16 atoms, 256 k-points, spin-polarised): 1.8 min on 16 vCPUs (AMD EPYC).", "Together these used 83 vCPU-minutes."]}}